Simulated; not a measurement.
{"formula": "MgZn3Se4", "space_group": "P-43m", "property": "point defect", "of": {"defect": "Al on Mg's site"}, "method": {"name": "HSE06 supercell at one k-point, with the atoms relaxed from where r²SCAN left them after a search in PBEsol, and corrected for its size, with r²SCAN's changes of energy in a larger supercell of 96 atoms", "program": "VASP 6.6.1, with our DFT code for the band gap and the permittivities, and pydefect 0.10.1 for the correction", "known_error": "Twenty donors' levels were 0.13 eV from measured ones on average, but the eight deeper than 0.1 eV were 0.3 off and the worst 1.2; those tests had no larger supercell and no relaxation in the hybrid."}, "notes": ["Charges from +1 to −1 were calculated, in a supercell of 48 atoms whose images lie 9.9 Å apart. There, at one mean-value k-point, away from Γ, VASP relaxed nine defect structures with PBEsol, and then, with r²SCAN, the best at each charge that the defect held. A relaxation stops, often at its first step in the second functional, once it is predicted to gain under 4 meV more in the first or 8 meV in the second, and that gain is counted. One that runs out of steps may have up to 50 meV left. The size correction (after Kumagai and Oba) uses a static permittivity of 8.8.", "Only the nearest neighbours are listed, so longer bonds may be left out.", "The remaining notes are on the crystal's structure and ground state.", "The gap in r²SCAN is typically 20 to 30% too narrow, by our tests."], "caution": "Some of these results are doubtful; see the notes after them.", "values": {"host_band_gap_eV": 2.63, "stable_charges": [1, 0], "transition_levels": [{"charges": "+1/0", "above_valence_band_eV": 2.61, "below_conduction_band_eV": 0.03, "kind": "shallow donor"}]}, "structure": {"cell": {"a": 5.738}, "sites": [["Mg", "1a", 0, 0, 0], ["Zn", "3c", 0, 0.5, 0.5], ["Se", "4e", 0.2562, 0.2562, 0.2562]], "relaxed_in": "r²SCAN", "starting_structure": "an ordered model of a disordered alloy, made by putting other elements into a structure from the Materials Project or the Crystallography Open Database and relaxing it with the learned potential PET-OMat"}, "ground_state": {"method": "r²SCAN", "program": "our DFT code", "energy_above_hull_meV_per_atom": 14, "magnetic_order": "none"}, "notes_on_the_results": {"notes": ["VASP then relaxed the perfect cell and four of the defect's structures in HSE06, on the same lattice. The perfect cell's atoms moved by up to 0.01 Å, which gained 0.00 eV, and the defect's structures were given the same moves beforehand. The valence-band top is the perfect cell's highest level, moved by r²SCAN's step from its k-point to the true top, and the gap of 2.6 eV is HSE06's by our DFT code.", "With r²SCAN, VASP also relaxed the states that are stable or nearly so in a larger supercell, of 96 atoms whose images lie 14.1 Å apart, and corrected them likewise. That changed their energies by 0.00 eV at +1. HSE06 wasn't run in that cell, and its energies at those charges are given the same changes.", "As the Fermi level rises through the gap, the defect's charge goes from +1 to 0. (+1/0) is shallow: no deeper state of its electron was found, and a hydrogen-like model with a calculated band mass of 0.16 free-electron masses binds it by roughly 0.028 eV. No negative state was found to be stable in the gap.", "Counting from the valence-band top, the study from r²SCAN's energies, in the same gap, has (+1/0) shallow, about 0.028 eV from the conduction-band bottom by a hydrogen-like model.", "At a charge of +1, it has 4 Se at 2.42 Å, where Mg had 4 Se at 2.54 Å.", "The defect's own relaxation in HSE06 gained 0.00 eV at +1, 0.01 eV at 0 and 0.02 eV at −1.", "A shallow level's depth isn't the hybrid's own, since the model takes its mass and permittivity from the study in r²SCAN. HSE06 often makes so wide a gap too narrow, by a few tenths of an eV or, in the widest, by over 2 eV, so levels may lie further from one edge or both than is given, and one just inside the true gap may be missed.", "Another form of this crystal is 2 meV per atom lower, so this one may be unstable to a distortion that this supercell can't hold."]}, "run_times": {"this_property": ["Our DFT code, r²SCAN single point (8 atoms, 54 k-points): 3 s on 4 vCPUs (AMD EPYC 9R45).", "Our DFT code, HSE06 single point (8 atoms, 54 k-points): 18 s on 16 vCPUs (AMD EPYC).", "Our DFT code, r²SCAN single point with band energies (8 atoms, 5×5×5 k-mesh, bands at 4 k-points): 8 s on 4 vCPUs (AMD EPYC).", "Our DFT code, r²SCAN DFPT Γ-point phonons, permittivity and Born charges with their ground state (8 atoms, 5×5×5 k-mesh, further k-points of its own for the field's response): 76 s on 4 vCPUs (Intel Xeon 6975P-C).", "pydefect, finite-size charge corrections, 12 runs: 2 to 3 s each on 4 vCPUs, summing to 28 s.", "Its runs, timed or not, include those on the perfect crystal, and the semilocal search for the defect's structures."]}}